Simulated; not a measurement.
{"formula": "Ta6VPt", "space_group": "Pm-3", "property": "Bader charges", "method": {"name": "r²SCAN, with Bader's analysis of the density", "program": "our DFT code", "known_error": "In our tests on over 100 crystals, our DFT code's and VASP's mean charges of an element differed by 0.01 e in the median, and by about 0.3 e at most, in perchlorates, where our DFT code's match a calculation with all the electrons."}, "notes": ["A Bader charge is not an oxidation state: in a salt it's usually smaller, and in an alloy it also counts how the atoms share the space.", "Our own script averages the atoms' charges, and gives any maximum of the density on a bond between two like atoms of a non-metal or metalloid to those atoms.", "Electrons between the atoms, as in an electride, count as an atom's unless the density has a maximum there.", "The values leave out spin–orbit coupling.", "The remaining notes are on the crystal's structure and ground state.", "r²SCAN can give a metal moments that are too large, or that the real one lacks, and can choose the wrong order."], "caution": "The crystal's structure or ground state is in some doubt; see the notes after the results.", "values": {"mean_charges_e": {"Ta": 0.32, "V": 0.29, "Pt": -2.22}, "mean_basin_volumes_Å3": {"Ta": 16.9, "V": 13.1, "Pt": 23.0}}, "structure": {"cell": {"a": 5.163}, "sites": [["Ta", "6f", 0.2486, 0, 0.5], ["V", "1a", 0, 0, 0], ["Pt", "1b", 0.5, 0.5, 0.5]], "relaxed_in": "r²SCAN", "starting_structure": "a calculated one from the Alexandria database"}, "ground_state": {"method": "r²SCAN", "program": "our DFT code", "energy_above_hull_meV_per_atom": 16, "magnetic_order": "antiferromagnetic", "kind_of_order_is_decided_in_this_method": false}, "notes_on_the_results": {"notes": ["The remaining notes are on the crystal's structure and ground state.", "The magnetic order is undecided, since the lowest states are too close to rank with confidence."]}, "run_times": {"this_property": ["Our DFT code, r²SCAN single point with Bader charges (16 atoms, 432 k-points, spin-polarised): 71 s on 16 vCPUs (AMD EPYC)."]}}